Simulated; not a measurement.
{"formula": "RbBr", "space_group": "Fm-3m", "property": "the electronic and static permittivities, Born charges and optical vibrations at Γ", "method": {"name": "the dielectric response, starting from the crystal as relaxed in HSE06+D3", "program": "our DFT code", "run_in": "HSE06+D3", "as_run": ["Our DFT code calculated the response to a field and the vibrations at Γ by perturbation theory in HSE06+D3, for the relaxed crystal."], "by_quantity": ["birefringence: HSE06+D3, of the electrons alone, at long wavelengths; in size", "refractive index: HSE06+D3, of the electrons alone, at long wavelengths"], "in_general": "Perturbation theory gives the electronic permittivity and, except in most magnets, the Born charges. Where it can't take the ground state's functional, another stands in. Harmonic vibrations give the ions' part. Against measurements, r²SCAN's electronic permittivity was typically 5% off (HSE06's 2%), at worst 31% high or 66% low, and the top frequency 3%. Across 120 crystals, r²SCAN's static permittivity was typically 4% off below 20, and 21% above. Our DFT code gives the electrons' response and force constants. A repeat uses VASP. Our own scripts take slopes where runs give only forces or Berry phases, impose symmetry and sum rules, find the modes, and apply Gonze and Lee's formulas."}, "notes": ["Our DFT code calculated the response to a field and the vibrations at Γ by perturbation theory in HSE06+D3, for the relaxed crystal."], "structure": {"cell": {"a": 6.788}, "sites": [["Rb", "4a", 0, 0, 0], ["Br", "4b", 0.5, 0.5, 0.5]], "relaxed_in": "HSE06+D3", "starting_structure": "a measured one from the Crystallography Open Database"}, "values": {"electronic_permittivity": 2.46, "static_permittivity": 4.6, "refractive_index": 1.567, "birefringence": 0, "lowest_optical_vibration_at_Γ_in_cm⁻¹": 96, "highest_vibration_at_Γ_without_the_longitudinal_shift_in_cm⁻¹": 96, "highest_vibration_at_Γ_with_the_longitudinal_shift_in_cm⁻¹": 132}, "notes_on_the_results": {"notes": ["Electronic permittivity ε∞, with the ions held: 2.46. Well below the gap and above the vibrations, the mean gives a refractive index of 1.567.", "Born charges in e, as means over directions: Rb +1.15, Br −1.15.", "Static permittivity, with the ions free and the cell held: 4.62. The ions' part comes from the vibration at 96 cm⁻¹, whose kinetic energy is 52% Br and 48% Rb.", "Optical vibrations at Γ, without the longitudinal shift, in cm⁻¹: 96* (×3). Those marked * are infrared-active. With the field that a long polar wave brings, the highest frequency in any direction is 132 cm⁻¹."]}, "run_times": {"this_calculation": ["Our DFT code, HSE06+D3 DFPT Γ-point phonons with their ground state (2 atoms, 5×5×5 k-mesh): 14 s on 16 vCPUs (Intel Xeon).", "Our DFT code, HSE06 single point (2 atoms, 3×3×3 k-mesh): 3 s on 16 vCPUs (Intel Xeon).", "Our DFT code, HSE06 DFPT permittivity and Born charges with their ground state (2 atoms, 3×3×3 k-mesh, 4×4×4 k-mesh for the field's response in a reduced basis, 3×3×3 k-mesh for the exact exchange in that response): 32 s on 16 vCPUs (Intel Xeon).", "Together these used 13 vCPU-minutes."]}}